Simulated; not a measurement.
{"property": "capture of carriers at a defect's level", "host": "β-Si₃N₄", "formula": "Si3N4", "space_group": "P6_3/m", "defect": "an interstitial Rh", "symbol": "Rh_i", "level": "(0/-1)", "series": ["Capture at the levels of Rh_i in β-Si₃N₄", "Capture at the (0/-1) level of Rh_i in β-Si₃N₄, alone and with a neighbouring defect", "Capture at the (0/-1) level of interstitials in β-Si₃N₄", "Capture at the (0/-1) level of interstitial Rh, in several hosts"], "method": "Every value is calculated by DFT, and not measured, in our plane-wave PAW DFT code. Each is under its method's name: the screened hybrid HSE06; DD-r²SCAN, which is r²SCAN with a share of 1/ε∞ = 0.248 of unscreened exact exchange; the middle-range hybrid HISS; or plain r²SCAN, whose gap is too narrow. The cell has 168 sites, on r²SCAN's lattice, with one mean-value k-point and smooth cutoffs centred on 480 eV (HSE06 and HISS) and 510 eV (DD-r²SCAN and r²SCAN). Each charge's start came from a search of many sites, shapes and spins in r²SCAN and HSE06. HSE06 relaxed those starts. To find two states that a downhill path joins, one charge's structure is then given the other charge and relaxed. Each method relaxed both states at those spins, and followed each along the line through the minima, with closed shells kept unpolarised. Lower electronic states were searched for at both minima's structures, and not at the other points. The points take a looser SCF tolerance than the default, which moved a test's energy by under 0.2 meV. Where the carrier leaves its orbital on the defect, the difference of the two curves is extended as a straight line. Levels have Kumagai and Oba's correction (Phys. Rev. B 89, 195205), and count from that method's own band edges. The ions beyond the cell are added, as a second vibration that a point charge displaces, to the relaxation energies, Huang–Rhys factors, light, barriers and cross-sections. Cross-sections follow Alkauskas, Yan and Van de Walle (Phys. Rev. B 90, 075202), on each method's anharmonic curves. All take HSE06's electron–phonon coupling with the bands within 26 meV of the edge, uncorrected for the cell's charge, and a point charge's Sommerfeld factor at HSE06's harmonic mean mass. That analysis is by our own code. There is no spin–orbit coupling, dispersion term, vibrational entropy or narrowing of the gap by vibrations.", "lab_check": {"result": "This kind missed most of the marks that were set before it was compared with measurements. Only its levels passed. The figures are HSE06's, mostly for Si, Ge and GaN, and no gate oxide or silicon nitride was checked.", "levels": "Passed in HSE06 and DD-r²SCAN, and missed in the other two. 55 of 57 were found, and missed by 0.13 eV on average (10% of the gap), and by up to 0.67. DD-r²SCAN's missed by 0.13, HISS's by 0.18 and r²SCAN's by 0.28. Differences within a host missed by 0.14 eV, which is 90% of their mean size, though those over 0.2 eV had the right sign in 93% of pairs. The only three in oxides (Ga₂O₃ and ZnO) were all about 0.4 eV too shallow (34 to 71% of their depth). HSE06's gaps of GaN and AlN are 8% too narrow, and the other hybrids' 5 to 16% too wide. Oxides' gaps may be further off.", "relaxation_energies": "Missed. 20 were too large by 0.17 eV on average (53% of the measured mean), as an offset and not a factor, and the other hybrids' were larger still. In GaN about 0.07 eV of that comes from how the measured ones are defined. Changes within a host were good to 28%, and those over 0.1 eV had the right sign in 96% of pairs. Ten phonon energies were 37% too low, largely as they leave out the ions beyond the cell.", "light": "Missed. All 16 energies were too low, by 0.45 eV on average (17%; DD-r²SCAN's missed by 12% and HISS's by 11%) and by up to 1.3 in ZnO, though changes over 0.2 eV within a host all had the right sign. Ten widths in GaN were within 11% on average, but their order was unreliable.", "cross_sections": "Missed badly. 30 of 44 got a value. The 16 that release under three times their relaxation energy were off by a median factor of 10, and by up to 10⁵. The other 14 were off by a median factor of about 6,000, and by up to 10¹⁰ or more, nearly all too low, as were all 7 at attractive centres.", "barriers": "Missed. The cross-sections' own had a value for only 11, which missed by 0.02 eV on average, or as much as their size. Of the 16 classical barriers on the curves, 8 were under 0.1 eV, and the rest were 0.12 to 2.3 eV. So a high barrier or a small cross-section here doesn't show that the real capture is slow."}, "known_error": "A random sample, of 69 levels of 25 defects, was repeated in HSE06 in a cell about twice as large, at one k-point. In gaps over 2 eV the levels moved by 0.3% of the gap on average, the relaxation energies by 1.5% of their mean and the barriers by 5% of theirs. In narrower gaps those were 1.3%, 7% and 27%, the last mostly in a few cases. Cross-sections typically moved under twofold, but at worst by over 10⁵ (in Ge). By the later, fuller set of those repeats, about one in nine distances between the minima, and one in seven Huang–Rhys factors, moved by 10% or more. Searching 26 crossings in all coordinates changed their barriers by about 20% of their mean, and lowered 5 by over 0.1 eV. In a small cell, VASP's HSE06 repeated 172 sums of the two relaxation energies to 0.3% of their mean in the wider gaps, and to 0.5% in the narrower. In one more it ended in another electronic state, and was 55% higher. A barrier that rests on an extended curve is rough. Searching 47 defects again, with three times the random moves, found a state that was over 0.1 eV lower at 5 of their 154 stable charges (3%), all in oxides.", "definitions": "Q is the mass-weighted distance along the straight line from the higher charge's minimum (x = 0) to the lower's (x = 1). A charge's relaxation energy is its energy at the other's structure above its own minimum. Its phonon energy is from the cell's curvature along Q about that minimum, and its Huang–Rhys factor counts the phonons in its relaxation. A barrier on the curves is the least classical energy at which the two states meet, with the carrier at its band's edge. Tunnelling or a crossing off the line can make a real activation energy far lower, and a repulsive centre's field adds to it. Marcus's is (released − λ)²/4λ, for the mean relaxation energy λ, where the two are within twofold. A capture is inverted if it releases more than the final charge's relaxation energy. Light's energies are vertical ones, between the level and that band's edge. They're given where they lie in the gap and both charges keep the carrier on the defect, and don't show that it glows. A width is at half height, for a Gaussian. It takes one vibration along the line for all those in the cell, and so is narrower than they would give wherever soft and stiff ones both take part. A cross-section is for direct capture by many phonons alone, into one final structure, and is the coefficient over √(3kT/m), with the density-of-states mass. It leaves out capture through excited or hydrogen-like states, other vibrations, Auger capture and light, so a real one can be far larger. The carrier is taken to be in its band, though many oxides trap holes by themselves. A host's atom between the sites, with an empty site beside it, has sometimes just swung aside by about 1 Å, with its bonds whole. A small v is a vacancy.", "notes_with_values_in_HSE06_unless_they_name_another_method": ["Some of these results are doubtful; see the notes after them."], "band_gap_eV": {"HSE06": 5.77, "DD-r²SCAN": 6.95, "HISS": 6.62, "r²SCAN": 4.99}, "level_above_valence_band_eV": {"HSE06": 3.87, "DD-r²SCAN": 4.67, "HISS": 4.8, "r²SCAN": 3.08}, "distance_between_the_minima_u½Å": {"HSE06": 4.87, "DD-r²SCAN": 4.84, "HISS": 5.01, "r²SCAN": 4.78}, "longest_move_of_an_atom_Å": {"HSE06": 0.45, "DD-r²SCAN": 0.45, "HISS": 0.46, "r²SCAN": 0.44}, "part_of_each_relaxation_energy_from_ions_beyond_the_cell_eV": 0.21, "states": [{"charge": 0, "net_spin_μB": 1, "structure_in_HSE06": "One Rh lies between the sites, with 7 N at 2.38 to 2.98 Å and 5 Si at 2.51 to 2.90 Å. Only an atom's twelve nearest neighbours are counted, and others may be as near as the last.", "relaxation_energy_eV": {"HSE06": 1.05, "DD-r²SCAN": 1.08, "HISS": 1.09, "r²SCAN": 1.03}, "phonon_energy_meV": {"HSE06": 18, "DD-r²SCAN": 19, "HISS": 18, "r²SCAN": 18}, "Huang_Rhys_factor": {"HSE06": 48.0, "DD-r²SCAN": 48.0, "HISS": 50.0, "r²SCAN": 46.0}}, {"charge": -1, "net_spin_μB": 0, "structure_in_HSE06": "One Rh lies between the sites, with 9 N at 2.34 to 2.96 Å and 3 Si at 2.44 to 2.73 Å. Only an atom's twelve nearest neighbours are counted, and others may be as near as the last.", "relaxation_energy_eV": {"HSE06": 1.23, "DD-r²SCAN": 1.26, "HISS": 1.27, "r²SCAN": 1.19}, "phonon_energy_meV": {"HSE06": 22, "DD-r²SCAN": 22, "HISS": 22, "r²SCAN": 22}, "Huang_Rhys_factor": {"HSE06": 48.0, "DD-r²SCAN": 49.0, "HISS": 51.0, "r²SCAN": 47.0}}], "electron_capture": {"reaction": "Rh_i(0) + e⁻ → Rh_i(-1)", "centre": "neutral", "energy_released_eV": {"HSE06": 1.9, "DD-r²SCAN": 2.28, "HISS": 1.83, "r²SCAN": 1.91}, "Marcus's_barrier_eV": {"HSE06": 0.13, "DD-r²SCAN": 0.27, "HISS": 0.09, "r²SCAN": 0.14}, "emitted_light_eV": {"HSE06": 0.67, "DD-r²SCAN": 1.02, "HISS": 0.55, "r²SCAN": 0.72}, "its_width_at_0_K_eV": {"HSE06": 0.46, "DD-r²SCAN": 0.46, "r²SCAN": 0.46}, "absorbed_light_that_frees_the_carrier_eV": {"HSE06": 2.95, "DD-r²SCAN": 3.36, "HISS": 2.91, "r²SCAN": 2.94}, "direct_multiphonon_cross_section_at_300_K_cm²": {"HSE06": 1.6e-17, "DD-r²SCAN": 4.6e-19, "HISS": 4.7e-17, "r²SCAN": 8.9e-18}, "its_range_among_the_hybrids_in_decades": 2.0, "in_HSE06": {"coupling_eV_per_u½Å": 0.02, "coupling_taken_at": "Rh_i(0)", "Sommerfeld_factor_at_300_K": 1.0, "coefficient_at_300_K_cm³_per_s": 2.1e-10, "cross_section_cm²": {"150 K": 7.6e-18, "450 K": 2.6e-17}, "its_activation_energy_near_300_K_eV": 0.03}}, "hole_capture": {"reaction": "Rh_i(-1) + h⁺ → Rh_i(0)", "centre": "attractive", "energy_released_eV": {"HSE06": 3.87, "DD-r²SCAN": 4.67, "HISS": 4.8, "r²SCAN": 3.08}, "barrier_rests_on_an_extended_curve_in": "DD-r²SCAN, HISS and r²SCAN", "barrier_on_the_curves_eV": {"HSE06": "not found, as the level stops moving", "DD-r²SCAN": "over 2.5", "HISS": "over 2.5"}, "Marcus's_barrier_eV": {"HSE06": 1.64, "DD-r²SCAN": "over 2.5", "HISS": "over 2.5", "r²SCAN": 0.87}, "emitted_light_eV": {"HSE06": 2.82, "DD-r²SCAN": 3.59, "HISS": 3.71, "r²SCAN": 2.05}, "absorbed_light_that_frees_the_carrier_eV": {"HSE06": 5.09, "DD-r²SCAN": 5.93, "HISS": 6.07, "r²SCAN": 4.27}, "doubts_on_the_cross_section": "An attractive centre often captures much faster through its hydrogen-like states.", "direct_multiphonon_cross_section_at_300_K_cm²": {"DD-r²SCAN": "under 1e-24", "HISS": "under 1e-24", "r²SCAN": 8.3e-22}, "in_HSE06": {"coupling_eV_per_u½Å": 0.0084, "coupling_taken_at": "Rh_i(0)", "Sommerfeld_factor_at_300_K": 21.0}}, "agreement_between_methods": {"the_level_lies": {"in the gap's upper half": "HSE06, DD-r²SCAN, HISS and r²SCAN"}, "the_lower_barrier_on_the_curves_is": {"the electron's": "DD-r²SCAN, HISS and r²SCAN"}, "the_electron's_capture_is": {"inverted": "HSE06, DD-r²SCAN, HISS and r²SCAN"}, "the_hole's_capture_is": {"inverted": "HSE06, DD-r²SCAN, HISS and r²SCAN"}, "range_of_λ_among_the_hybrids_as_percent_of_its_mean": 4}, "atoms_in_HSE06": {"orbital_that_takes_the_carrier": "By Löwdin's projections at x = 0.5 and one k-point, which can make like atoms differ, it has 84% on Rh1 (mostly d) and 6% on N1 (mostly p), and 0% on the half of the atoms that is furthest from the defect.", "bonds_and_near_distances_that_change_most_Å_from_0_to_-1": ["N1–Rh1 2.405 → 2.885", "Si1–Rh1 2.509 → 2.439", "Si1–N3 1.741 → 1.810", "N2–Rh1 2.586 → 2.518", "Si2–N4 1.728 → 1.776", "Si3–N1 1.745 → 1.708"], "columns": "atom | place at x = 0, in Å from the defect's middle | move to x = 1, in Å | moments at x = 0 and 1, in μB | Bader charges likewise", "nearest_atoms": ["Rh1 | 0.00 0.00 0.00 | -0.04 0.09 -0.44 | 0.85 0.00 | 0.00 -0.47", "N1 | 0.92 -1.98 1.01 | 0.10 -0.14 0.07 | 0.05 0.00 | -2.35 -2.39", "Si1 | 0.11 -2.46 -0.48 | 0.04 0.12 0.04 | 0.00 0.00 | 3.15 3.06", "N2 | -1.09 2.30 -0.45 | -0.02 0.07 0.01 | 0.02 0.00 | -2.37 -2.38", "Si2 | 2.11 1.73 -0.45 | -0.09 -0.05 0.01 | 0.00 0.00 | 3.17 3.10", "Si3 | 0.10 -2.49 2.47 | 0.02 -0.03 0.02 | 0.01 0.00 | 3.19 3.19", "N3 | -0.10 -4.19 -0.46 | 0.01 0.05 0.02 | 0.00 0.00 | -2.39 -2.37", "N4 | 3.71 2.39 -0.45 | -0.05 -0.03 0.01 | 0.00 0.00 | -2.39 -2.38"]}, "curves_in_HSE06": {"columns": "x | Q in u½Å | the cell's energy in eV above its own minimum, of Rh_i(0) | of Rh_i(-1). Brackets mark a point that the curve leaves out, as one charge's electrons are changing their state there or before it, and a dash one that wasn't obtained.", "points": ["-1.47 | -7.18 | 2.638 | –", "-1.14 | -5.54 | 1.443 | (2.922)", "-0.78 | -3.81 | 0.628 | 2.164", "-0.39 | -1.88 | 0.144 | 1.580", "0.00 | 0.00 | 0.000 | 1.019", "0.25 | 1.22 | 0.059 | 0.640", "0.50 | 2.44 | 0.235 | 0.309", "0.75 | 3.65 | 0.521 | 0.082", "1.00 | 4.87 | (0.841) | 0.000", "1.33 | 6.48 | (1.250) | 0.154", "1.65 | 8.04 | – | 0.600", "2.00 | 9.73 | – | 1.381", "2.39 | 11.64 | – | 2.545"]}, "host_crystal": {"primitive_cell_Å": ["0.0000 0.0000 -2.9061", "3.8027 -6.5865 0.0000", "-7.6055 0.0000 0.0000"], "supercell_matrix": [[0, 2, 1], [0, 1, -1], [-4, -1, 0]], "nearest_image_Å": 13.2, "means_over_directions_in_r²SCAN": {"optical_permittivity": 4.02, "static_permittivity": 7.75, "mean_longitudinal_optical_phonon_meV": 130}, "masses_of_one_band_and_valley_in_HSE06": {"electron": {"density_of_states": 0.71, "harmonic_mean": 0.47}, "hole": {"density_of_states": 1.0, "harmonic_mean": 0.96}}}, "notes_on_the_results": {"notes_with_values_in_HSE06_unless_they_name_another_method": ["In HSE06 the level stops moving along the line before it reaches the valence band. An excited state, which an extended curve may follow, or other motions could still take it there, so this doesn't show that holes are captured slowly.", "In HSE06, DD-r²SCAN, HISS and r²SCAN the carrier changes its orbital on the defect between the minima. The curves keep to one orbital, so barriers beyond that change are less sure."]}, "run_times": ["HSE06 relaxation and search for lower electronic states in our DFT code, 3 runs (169 atoms): 22 to 33 s each on one H200.", "HSE06 in our DFT code: both charges' relaxations, the points of both curves, and the searches for lower electronic states (169 atoms): 150 s on one H200.", "HSE06 relaxation of the perfect supercell, and band edges in the primitive cell, in our DFT code (168 atoms): 27 s on one H200.", "HSE06 electron–phonon couplings with the band edges in our DFT code (169 atoms): 92 s on one H200.", "DD-r²SCAN in our DFT code: both charges' relaxations, the points of both curves, and the searches for lower electronic states (169 atoms): 168 s on one H200.", "DD-r²SCAN relaxation of the perfect supercell, and band edges in the primitive cell, in our DFT code (168 atoms): 17 s on one H200.", "HISS in our DFT code: both charges' relaxations, the points of both curves, and the searches for lower electronic states (169 atoms): 274 s on one H200.", "HISS relaxation of the perfect supercell, and band edges in the primitive cell, in our DFT code (168 atoms): 37 s on one H200.", "r²SCAN in our DFT code: both charges' relaxations, the points of both curves, and the searches for lower electronic states (169 atoms): 535 s on 32 vCPUs (AMD EPYC).", "r²SCAN relaxation of the perfect supercell, and band edges in the primitive cell, in our DFT code (168 atoms): 12 s on 32 vCPUs (AMD EPYC)."]}